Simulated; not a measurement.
{"formula": "Ca2HfVO6", "space_group": "C2/m", "property": "a calculation that gave no result", "of": {"calculation": "magnetocrystalline anisotropy", "settings": {"functional": "r2SCAN", "self-consistent": false}}, "method": {"name": "magnetocrystalline anisotropy, for the crystal as relaxed in r²SCAN+U (U = 1 eV on V)", "program": "dft"}, "notes": ["The remaining notes are on the crystal's structure and ground state.", "r²SCAN+U can choose the wrong magnetic order, or give one to a crystal that really has none.", "A U can give moments to a compound with one d electron that really has none, as it does the metal SrVO₃, and VO₂, whose ions really pair."], "structure": {"cell": {"a": 9.426, "b": 5.572, "c": 5.546, "beta": 125.71}, "sites": [["Ca", "4i", 0.2487, 0, 0.7293], ["Hf", "2a", 0, 0, 0], ["V", "2d", 0, 0.5, 0.5], ["O", "4i", 0.2641, 0, 0.1687], ["O", "8j", 0.0533, 0.255, 0.3095]], "relaxed_in": "r²SCAN+U (U = 1 eV on V)", "starting_structure": "a calculated one from the Alexandria database"}, "ground_state": {"method": "r²SCAN+U", "program": "dft", "energy_above_hull_meV_per_atom": 40, "magnetic_order": "antiferromagnetic"}, "notes_on_the_results": {"notes": ["The anisotropy is not settled, since second variation couldn't be solved, and self-consistent runs alone aren't made for an order of so low a symmetry. The finest k-mesh has 64 points, with a smearing of 0.05 eV."]}, "run_times": {"this_calculation": ["r²SCAN single point with force-theorem magnetic anisotropy, stopped by an error (20 atoms, 48 k-points, spin-polarised): 44 s on 16 vCPUs (AMD EPYC).", "r²SCAN single point, 2 runs (20 atoms, spin-polarised): 26 s (48 k-points) and 32 s (64 k-points) on 16 vCPUs (AMD EPYC).", "pymatgen, Ewald sums of magnetic dipoles: 1 s on 4 vCPUs (AMD EPYC).", "Together these used 27 vCPU-minutes."]}}